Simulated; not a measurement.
{"material": "amorphous Ge₂₆Sn₅Se₆₉", "nominal_atomic_percent": {"Ge": 26.0, "Se": 69.0, "Sn": 5.0}, "how_its_cells_were_made": "A learned potential (a NEP) cooled 6 melts of about 100 atoms (starting temperature 1200 K) at 0.7 K/ps, under 0.3 GPa, and another, PET-MAD, annealed them. VASP, in r²SCAN+rVV10 without spin, then relaxed each glass's atoms and volume at 0 K. The melts were cooled under a load, which was chosen to bring six trial glasses near their measured densities. So fast a quench leaves more disorder than a real glass has, and the composition may really crystallise or unmix.", "cell": "Number 5 of 6. One cell's values scatter about the glass's.", "atoms_in_the_cell": {"Ge": 26, "Se": 69, "Sn": 5}, "structure": {"method": "A learned potential's quench, last relaxed in r²SCAN+rVV10 by our DFT code.", "cubic_cell_side_angstrom": 14.689, "positions_angstrom": {"Ge": [[13.79, 10.33, 6.89], [4.44, 6.43, 12.59], [9.83, 2.66, 10.09], [6.07, 3.88, 13.3], [3.8, 11.5, 3.05], [2.69, 4.43, 6.07], [5.19, 14.45, 8.68], [4.61, 1.32, 11.25], [11.73, 4.29, 2.52], [1.92, 7.71, 14.68], [8.41, 3.96, 1.37], [11.81, 12.04, 4.14], [5.96, 13.28, 1.18], [4.44, 1.89, 5.97], [9.39, 6.56, 4.03], [10.95, 13.74, 13.09], [1.0, 6.9, 6.91], [0.4, 4.59, 1.11], [9.71, 6.16, 9.44], [0.77, 1.22, 0.2], [6.22, 1.29, 2.76], [7.0, 8.23, 10.38], [7.73, 7.72, 6.84], [12.61, 0.38, 9.91], [1.15, 0.75, 11.21], [2.84, 11.24, 5.95]], "Se": [[4.29, 0.14, 1.96], [1.5, 6.49, 1.99], [4.37, 13.67, 10.78], [7.43, 6.0, 5.25], [14.57, 8.9, 14.55], [11.32, 5.29, 4.61], [3.2, 9.58, 4.28], [3.63, 10.78, 8.15], [6.25, 3.62, 2.31], [2.08, 3.18, 0.21], [4.01, 8.63, 0.66], [8.51, 4.18, 8.82], [3.67, 13.12, 4.77], [3.31, 0.29, 7.35], [5.22, 8.57, 11.9], [2.06, 6.52, 12.62], [4.61, 3.85, 7.32], [6.22, 1.76, 9.51], [11.11, 1.51, 8.47], [12.18, 14.43, 4.31], [5.67, 12.51, 13.65], [13.62, 5.08, 14.03], [0.49, 4.57, 6.98], [5.33, 1.63, 13.48], [7.28, 9.83, 5.83], [0.86, 0.13, 2.3], [7.82, 0.06, 1.5], [0.27, 10.88, 13.21], [2.98, 6.72, 5.6], [11.18, 3.94, 11.58], [11.84, 13.1, 11.0], [1.67, 7.69, 9.05], [1.09, 13.53, 9.77], [2.25, 10.47, 12.08], [7.51, 10.49, 9.98], [9.96, 7.71, 7.67], [6.09, 11.29, 2.48], [8.42, 4.01, 13.69], [14.09, 14.21, 8.29], [8.79, 7.12, 11.41], [8.58, 1.15, 11.49], [13.96, 3.65, 3.0], [10.1, 2.53, 2.26], [6.51, 1.08, 5.11], [2.33, 12.05, 1.27], [5.45, 4.79, 11.19], [10.17, 1.29, 13.28], [5.11, 5.55, 0.0], [11.65, 11.31, 6.41], [6.08, 7.16, 8.46], [9.11, 12.31, 13.54], [2.64, 2.52, 10.73], [13.82, 8.1, 6.01], [10.97, 8.97, 0.28], [9.64, 12.06, 3.14], [0.59, 11.95, 6.01], [11.92, 5.47, 9.95], [13.81, 1.96, 11.23], [11.62, 5.66, 0.53], [13.38, 10.94, 2.86], [1.62, 14.36, 13.3], [12.49, 12.82, 0.16], [13.93, 10.42, 9.28], [6.96, 13.34, 7.64], [9.97, 8.79, 4.09], [2.84, 2.71, 4.41], [14.2, 8.17, 9.82], [8.86, 6.25, 1.72], [13.1, 1.68, 0.01]], "Sn": [[12.28, 8.38, 2.61], [6.17, 10.91, 7.85], [13.06, 0.01, 1.96], [3.72, 10.91, 14.16], [10.43, 11.3, 0.83]]}}, "density": {"method": "The volume that VASP's r²SCAN+rVV10 gave after the learned potential's quench.", "known_error": "It was about 4% under the measured density in 32 chalcogenide glasses and films.", "g_per_cm3": 4.16}, "thermal_conductivity": {"method": "Calculated by the harmonic theory of Allen and Feldman, in r²SCAN+rVV10 without spin, by our plane-wave PAW DFT code. That relaxed the cell's atoms again at its volume, to 0.003 eV/Å, and found its force constants by perturbation theory, at 300 eV and Γ. They were interpolated to 4×4×4 wavevectors, with the long-ranged forces of the Born charges. A mode's diffusivity sums its couplings to the others by the heat flux, and we gave that sum's delta function a Gaussian's standard deviation of 0.41 meV, which is four spacings of the lower half of the modes. The modes have Bose–Einstein statistics, and the structure is frozen at every temperature. Anharmonicity, the long free paths of sound waves, any electrons' heat and a film's interfaces are left out.", "known_error": "It usually reads low, and it failed its check on changes. For about 35 chalcogenide glasses and films at room temperature, it gave a median of about 0.75 of the measured value, and 0.6 to 1.15 for eight in ten. Most bulk selenides read about 0.7, as did Ge₂Sb₂Te₅, the best-measured film, while one laboratory's films and two Te-rich glasses mostly read high. It followed the changes among bulk Ge–Ga–Se glasses, but among like tellurides it did worse than assuming none. Other temperatures are unchecked, and many such glasses soften or crystallise below 600 K.", "at_300_k_w_per_m_k": 0.137, "along_x_y_and_z_at_300_k_w_per_m_k": [0.129, 0.164, 0.118], "by_temperature_w_per_m_k": {"100 K": 0.119, "150 K": 0.129, "200 K": 0.133, "250 K": 0.136, "300 K": 0.137, "400 K": 0.139, "500 K": 0.139, "600 K": 0.14}}, "dielectric_response": {"method": "Perturbation theory in r²SCAN+rVV10 by our DFT code, on one shifted k-point, with the ions' part from the harmonic modes at Γ. One soft mode can dominate that part in a cell.", "known_error": "These weren't checked against measurements, and defect levels in a quenched cell's gap can inflate them. In 99 chalcogenide cells the electronic constant was a median 6% above that of a method in VASP, and the static one 9%.", "electronic_dielectric_constant": 6.05, "static_dielectric_constant": 8.27, "mean_born_charges_e": {"Ge": 2.36, "Se": -1.08, "Sn": 2.58}}, "run_times": ["r²SCAN+rVV10 relaxation, perturbation theory with a field and Allen–Feldman sums in our DFT code (100 atoms): 1,263 s on 16 vCPUs (AMD EPYC)."]}